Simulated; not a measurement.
{"formula": "InGeIBr4", "space_group": "C2/m", "property": "one free layer's structure and bands, and the energy to peel it off the crystal", "method": {"name": "r²SCAN+rVV10, with HSE06 for the gap that is marked so", "program": "dft", "known_error": "In our tests its exfoliation energies lay within the wide scatter of measurements for three crystals and 35% under the one measurement for a fourth, the gaps of 11 monolayers were on average a fifth narrower than tunnelling spectra give on a substrate (which itself narrows them), and the ionisation energies of three dichalcogenides were within 0.15 eV of the usual values on a substrate, so that with the narrow gaps their affinities came out 0.4 to 0.6 eV too large, while wide-gap BN's ionisation energy was 1.5 eV too small. Those tests were all without HSE06."}, "notes": ["Here k is in the reciprocal vectors of the layer's cell.", "The layer's other figures leave out spin–orbit coupling.", "The layer was relaxed with about 14 Å of vacuum between its images, keeping its symmetry, and wasn't tested for distortions or unstable vibrations. Its cell is converged to about 0.3% by its stress, with any steps made between relaxations in fixed cells.", "The space group and the ground state are the bulk crystal's, as are the sizes of the errors in the later notes, though their warnings about the method hold for the layer too.", "The remaining notes are on the crystal's structure and ground state.", "The gap of a halide in r²SCAN+rVV10 is typically 25 to 35% too narrow, by our tests."], "caution": "Some of these results are doubtful; see the notes after them.", "structure": {"free_layer": {"layer_group_in_its_standard_setting": "c2/m11", "cell": {"a": 9.427, "b": 10.477, "gamma": 116.74}, "columns": ["element", "x", "y", "height_Å"], "atoms": [["In", 0.8114, 0.6227, -0.012], ["In", 0.1886, 0.3773, 0.012], ["Ge", 0.3942, 0.7883, -0.082], ["Ge", 0.6058, 0.2117, 0.082], ["I", 0.5127, 0.0254, -2.026], ["I", 0.4873, 0.9746, 2.026], ["Br", 0.2553, 0.5106, -2.136], ["Br", 0.7193, 0.4386, -1.878], ["Br", 0.1003, 0.7989, -0.393], ["Br", 0.6986, 0.7989, -0.393], ["Br", 0.3014, 0.2011, 0.393], ["Br", 0.8996, 0.2011, 0.393], ["Br", 0.2807, 0.5614, 1.878], ["Br", 0.7447, 0.4894, 2.136]], "relaxed_in": "r²SCAN+rVV10"}, "bulk_crystal": {"cell": {"a": 12.056, "b": 9.313, "c": 10.146, "beta": 111.82}, "sites": [["In", "4i", 0.1488, 0, 0.3522], ["Ge", "4i", 0.4372, 0, 0.7862], ["I", "4i", 0.334, 0, -0.0137], ["Br", "4i", 0.1663, 0, 0.6075], ["Br", "4i", 0.3603, 0, 0.371], ["Br", "8j", 0.0201, 0.2011, 0.202]], "relaxed_in": "r²SCAN+rVV10", "starting_structure": "a calculated one from the Alexandria database"}}, "values": {"exfoliation_energy_meV_per_Å2": 8.7, "exfoliation_energy_meV_per_atom": 56, "exfoliation_energy_without_relaxing_the_layer_meV_per_Å2": 11.5, "layer_band_gap_eV": 2.51, "layer_gap_is_direct": true, "layer_valence_top_at": "a point near k = (0.5, −0.23)", "layer_conduction_bottom_at": "a point near k = (0.5, −0.23)", "layer_band_gap_hse06_eV": 3.02, "layer_band_gap_with_spin_orbit_eV": 2.45, "layer_ionisation_energy_eV": 6.64, "layer_electron_affinity_eV": 4.14, "layer_magnetic_order": "none", "layer_thickness_between_outermost_nuclei_Å": 4.27, "layer_strain_when_freed_percent": {"least": -3.4, "greatest": 1.2}, "layer_spacing_in_the_crystal_Å": 5.86, "shortest_contact_between_layers_Å": 3.38}, "ground_state": {"method": "r²SCAN+rVV10", "program": "dft", "energy_above_hull_meV_per_atom": 99, "magnetic_order": "none"}, "notes_on_the_results": {"notes": ["The layer changes its shape when it's freed, with atoms moving by up to 0.8 Å.", "Where the edges lie is less sure than the gap, since other valleys may come close.", "In HSE06, by the DFT code, at the same positions and without spin–orbit coupling, the layer's gap is 3.02 eV, direct or nearly so. The crystal's gap in HSE06 is 2.97 eV.", "In the DFT code's r²SCAN+rVV10, the layer's gap is 2.45 eV with spin–orbit coupling and 2.51 eV without.", "The shortest contact between the crystal's layers is Ge–Br, which may be partly a chemical bond, unlike those in the van der Waals crystals of our tests."]}, "run_times": {"this_property": ["r²SCAN+rVV10 single point, 6 runs (14 atoms): from 22 s to 30 s (both of those: 45 k-points) on 4 vCPUs (Intel Xeon), summing to 2.5 min.", "r²SCAN+rVV10 single point, 8 runs (14 atoms, 45 k-points): 4 to 10 s each on 16 vCPUs, summing to 43 s.", "r²SCAN+rVV10 relaxation in a fixed cell, 5 runs (14 atoms, 9 k-points, cell with vacuum): from 11 s (7 steps) to 68 s (11 steps) on 16 vCPUs, summing to 2.7 min.", "r²SCAN+rVV10 single point with band energies, 4 runs (14 atoms, 9 k-points, cell with vacuum): from 11 s (bands at 21 k-points) to 38 s (bands at 33 k-points) on 16 vCPUs, summing to 84 s.", "HSE06 single point with band energies (14 atoms, 3 k-points, bands at 3 k-points, cell with vacuum): 13 s on 32 vCPUs (AMD EPYC).", "HSE06 single point with band energies (14 atoms, 18 k-points, bands at 2 k-points): 10 s on 16 vCPUs (AMD EPYC).", "r²SCAN+rVV10+SOC single point with band energies (14 atoms, 9 k-points, bands at 10 k-points, cell with vacuum): 21 s on 16 vCPUs (AMD EPYC).", "Together these used 1.7 vCPU-hours."]}}